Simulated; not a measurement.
{"material": "amorphous SiO₂/largely crystalline HfO₂ with an oxide layer of 75% Dy and 25% Sr", "family": "dipole layers between amorphous silica and largely crystalline hafnia", "design": {"dopant": "Dy", "codopant": "Sr", "share": 25}, "added_cations_1e14_per_cm2": {"Dy": 5.44, "Sr": 1.81}, "method": "Learned potentials made this structure. NEP89 quenched the two films, and PET-MAD relaxed them, and then, with every mass set to 25 u, melted the middle of the stack at 5000 K, held it at 3200 K for 4.5 ps, cooled it to 1400 K in 9 ps and then to 100 K, and relaxed it. r²SCAN in our DFT code at 500 eV (PAW, Γ point, dipole correction) then relaxed it for up to 12 steps, towards 0.12 eV/Å. Atoms tagged 0 stayed where the potentials put them, and those tagged 2 moved as one body. The undoped stacks' and crystalline oxides' values were calculated beforehand in our DFT code, with the same PAW files. A threshold shift is the vacuum step of a blank, which is the same stack with a layer of HfO₂, less this stack's. The learned potential is poor for open 4f shells, so it melted Y in place of Dy, and only the DFT relaxation tells the two apart. There Dy is trivalent, with its 4f electrons held in the core, so their levels are left out of the gap.", "check_against_measurements": "This method missed its check: for six elements, differences between mean shifts were 0.32 V off, where 0.25 was allowed and predicting no change gives 0.44. That supports a large change's direction, and not its size. The other quantities are unchecked. Measured with Dy alone, in other stacks: about −0.25 V from a 1 nm cap, of which an unknown share reached the interface (Van Elshocht et al., Journal of Vacuum Science and Technology B 27, 209, 2009). Measured with Sr alone, in other stacks: the most negative of five caps of unknown dose (Kirsch et al., Applied Physics Letters, 2008), whose shifts were 0.25 to 0.6 V in size (Sivasubramani et al., VLSI Symposium 2007).", "limits": "There is no silicon channel, gate metal or fixed charge, and the layer was put at the interface by hand. The potentials have no explicit long-range electrostatics. PET-MAD's energies favour large dipoles more than r²SCAN's do, so it probably exaggerates differences between layers. The slab's free faces can set its gap. The melt's height is fixed by an assumed volume for each oxide, which the added thickness mostly repeats.", "note": "This is one small glass. Its step scatters from glass to glass by 0.6 to 1.2 V, depending on the layer, so only the mean of many is a prediction. A state's shares are as our DFT code divides it among the atoms, and another division would give other shares.", "caution": "Some of these results are doubtful; see the notes after them.", "zero_of_the_shifts": "The blank only adds HfO₂ to HfO₂, which should shift nothing, yet its vacuum step lies 0.26 ± 0.05 V from that of the stack with no layer, for an unknown cause. So the zero of these shifts is unsure by about that much, and those from the blank were mostly more negative than the measured ones.", "threshold_shift_of_all_cells_V": {"mean": -0.654, "standard_error": 0.077, "cells": 128, "mean_from_the_stack_with_no_layer": -0.39}, "r2SCAN": {"vacuum_step_hafnia_less_silica_eV": -1.179, "slab_gap_eV": 3.771, "highest_filled_state_shares": {"O": 0.94, "Si": 0.0, "Hf": 0.01, "Dy": 0.05, "Sr": 0.0}, "lowest_empty_state_shares": {"O": 0.41, "Si": 0.0, "Hf": 0.59, "Dy": 0.01, "Sr": 0.0}, "threshold_shift_V": -0.391, "largest_force_left_eV_per_angstrom": 0.102, "dopants": {"Dy": {"effective_coordination_number": 4.47, "oxygen_bond_angstrom": 2.21, "share_of_its_oxygens_on_Si": 0.5, "share_of_its_oxygens_on_Hf": 0.45}, "Sr": {"effective_coordination_number": 4.88, "oxygen_bond_angstrom": 2.485, "share_of_its_oxygens_on_Si": 0.8, "share_of_its_oxygens_on_Hf": 0.3}}, "Si_O_Si_bridges": 41, "oxygens_on_one_Si": 14, "O_O_bonds": 0}, "structure_from_the_learned_potentials": {"cell_angstrom": [10.5, 10.5, 29.0], "elements": "O Si Si O O Si Si O O Si O O O O O O Si Si O O O O O Si O O O O O Si O O Si Si Si O O O O O Si O Si O O Si O Si O O O O O O Si Si Si O Si O Si O O O O O Si Si Si O O O O O O O Hf O O Hf Hf O Hf O Hf O O Hf O O O Hf O O Hf O Hf O O Hf O O O O Hf O O O Hf Hf O O O Hf O Hf O Hf O O O Hf O Hf O Hf O O O Hf O O Hf O O Hf O Hf O O O Hf O O O Dy Sr O Dy O O O Dy O Dy O O Dy Dy O O O Sr", "tags": "0111011010010010000011001111000001011000110100110100011000110100110110001221211212112121121222211112112222122112222121112112211212111221221121221111111111111111111", "positions_angstrom": [[3.617, 1.126, 7.291], [1.093, 5.336, 11.892], [9.411, 0.781, 11.935], [9.465, 9.619, 12.144], [2.63, 7.328, 5.464], [6.798, 4.634, 10.825], [2.765, 2.63, 11.412], [6.095, 4.151, 5.702], [6.479, 4.313, 12.383], [1.507, 3.139, 6.087], [9.418, 0.23, 5.918], [2.112, 8.231, 10.006], [2.141, 4.634, 5.848], [0.182, 6.115, 5.91], [6.266, 3.228, 10.103], [10.441, 2.784, 5.755], [6.279, 2.517, 5.892], [1.749, 6.162, 6.24], [7.219, 9.412, 6.77], [8.988, 1.961, 7.841], [2.576, 8.983, 12.637], [9.778, 1.122, 10.361], [2.459, 2.173, 5.191], [8.832, 9.543, 6.871], [4.154, 3.456, 11.603], [4.451, 7.918, 11.17], [8.791, 7.493, 10.745], [4.664, 4.037, 14.203], [9.32, 8.074, 6.475], [2.61, 7.685, 8.56], [4.846, 8.746, 6.231], [6.202, 2.205, 7.491], [6.778, 5.261, 6.692], [8.376, 8.439, 11.993], [9.443, 6.507, 6.846], [7.299, 0.682, 9.486], [2.622, 1.589, 12.625], [1.699, 2.822, 7.682], [9.465, 6.393, 8.478], [7.808, 2.2, 5.44], [0.368, 0.847, 16.496], [6.028, 6.07, 10.474], [3.26, 8.761, 6.008], [0.3, 5.77, 10.559], [5.09, 1.649, 5.175], [9.194, 1.832, 6.216], [2.821, 1.891, 9.91], [2.754, 7.919, 11.486], [9.324, 9.931, 8.37], [8.34, 4.909, 10.472], [3.969, 6.852, 8.874], [2.619, 8.9, 7.486], [6.53, 4.688, 8.192], [2.355, 6.404, 11.958], [5.179, 3.329, 12.887], [3.077, 2.262, 8.318], [6.088, 8.315, 7.137], [6.265, 6.781, 6.647], [9.331, 6.145, 10.059], [1.619, 3.793, 11.634], [3.602, 1.123, 5.66], [1.449, 0.852, 15.311], [8.343, 5.433, 6.347], [1.749, 6.509, 7.848], [6.845, 8.992, 11.76], [8.153, 7.538, 13.35], [5.746, 3.326, 8.569], [8.827, 0.843, 9.056], [5.209, 7.298, 9.804], [5.972, 8.356, 8.77], [3.092, 10.142, 5.158], [4.138, 3.494, 8.418], [4.625, 2.326, 19.001], [0.325, 7.935, 21.819], [0.374, 9.686, 23.774], [9.596, 2.523, 19.421], [1.739, 9.685, 22.299], [9.24, 7.785, 17.939], [7.408, 1.002, 18.248], [6.988, 2.678, 22.317], [2.748, 9.529, 18.295], [5.577, 0.933, 21.829], [8.307, 2.841, 17.596], [1.396, 8.104, 18.109], [9.58, 4.429, 23.409], [4.434, 9.977, 19.391], [8.432, 9.682, 23.839], [10.496, 4.522, 19.665], [7.859, 5.998, 16.165], [8.1, 4.428, 22.03], [6.815, 2.708, 20.275], [6.988, 6.179, 22.317], [3.175, 9.683, 23.833], [8.434, 6.182, 23.839], [1.739, 2.684, 22.296], [6.642, 8.014, 18.014], [5.465, 8.108, 19.648], [6.617, 4.456, 18.064], [3.661, 4.295, 16.884], [6.991, 9.68, 22.313], [1.619, 9.729, 20.155], [6.816, 9.582, 20.17], [5.618, 2.678, 23.79], [5.573, 4.428, 21.831], [1.738, 6.185, 22.299], [2.854, 7.935, 22.015], [9.189, 4.588, 18.039], [8.103, 7.93, 22.026], [9.578, 7.931, 23.409], [5.59, 4.284, 19.748], [6.445, 6.224, 20.024], [5.574, 7.924, 21.83], [8.433, 2.678, 23.842], [9.58, 0.932, 23.408], [5.619, 6.176, 23.79], [0.072, 7.877, 19.635], [0.323, 4.433, 21.817], [5.939, 0.945, 19.672], [1.263, 4.411, 18.143], [9.283, 6.224, 19.892], [0.375, 2.684, 23.774], [2.931, 3.336, 18.496], [3.735, 4.824, 19.468], [4.321, 4.432, 23.411], [5.618, 9.68, 23.78], [8.257, 9.564, 17.775], [1.306, 6.228, 20.142], [2.857, 0.932, 22.013], [5.071, 9.308, 14.244], [4.322, 7.931, 23.411], [3.578, 9.794, 16.434], [9.575, 9.865, 19.436], [0.277, 0.963, 19.757], [2.852, 4.437, 22.015], [0.374, 6.182, 23.775], [5.281, 8.65, 16.263], [0.328, 0.938, 21.817], [4.323, 0.931, 23.41], [4.056, 7.784, 18.128], [1.647, 2.639, 20.137], [8.105, 0.931, 22.022], [7.964, 6.197, 18.195], [3.176, 2.683, 23.826], [3.176, 6.185, 23.83], [0.173, 5.298, 13.21], [3.111, 10.475, 14.088], [7.597, 1.035, 14.59], [0.898, 6.278, 15.819], [6.158, 0.554, 11.208], [6.973, 9.707, 16.171], [10.149, 1.518, 13.114], [1.324, 0.755, 17.91], [5.792, 7.592, 13.249], [5.287, 6.889, 15.326], [9.579, 6.43, 14.879], [5.498, 1.749, 13.068], [7.85, 1.139, 12.178], [5.751, 4.681, 15.943], [2.292, 6.177, 17.334], [7.243, 2.964, 15.944], [9.968, 2.225, 16.5], [9.716, 10.197, 16.52], [1.005, 3.028, 14.164]]}, "structure_after_r2SCAN": {"cell_angstrom": [10.5, 10.5, 29.0], "elements": "O Si Si O O Si Si O O Si O O O O O O Si Si O O O O O Si O O O O O Si O O Si Si Si O O O O O Si O Si O O Si O Si O O O O O O Si Si Si O Si O Si O O O O O Si Si Si O O O O O O O Hf O O Hf Hf O Hf O Hf O O Hf O O O Hf O O Hf O Hf O O Hf O O O O Hf O O O Hf Hf O O O Hf O Hf O Hf O O O Hf O Hf O Hf O O O Hf O O Hf O O Hf O Hf O O O Hf O O O Dy Sr O Dy O O O Dy O Dy O O Dy Dy O O O Sr", "tags": "0111011010010010000011001111000001011000110100110100011000110100110110001221211212112121121222211112112222122112222121112112211212111221221121221111111111111111111", "positions_angstrom": [[3.617, 1.126, 7.291], [1.196, 5.374, 11.807], [9.465, 0.821, 11.869], [9.591, 9.669, 12.062], [2.63, 7.328, 5.464], [6.864, 4.627, 10.796], [2.86, 2.677, 11.356], [6.095, 4.151, 5.702], [6.594, 4.266, 12.352], [1.507, 3.139, 6.087], [9.418, 0.23, 5.918], [2.154, 8.273, 10.005], [2.141, 4.634, 5.848], [0.182, 6.115, 5.91], [6.321, 3.23, 10.077], [10.441, 2.784, 5.755], [6.279, 2.517, 5.892], [1.749, 6.162, 6.24], [7.219, 9.412, 6.77], [8.988, 1.961, 7.841], [2.718, 9.061, 12.611], [9.803, 1.184, 10.307], [2.459, 2.173, 5.191], [8.832, 9.543, 6.871], [4.244, 3.504, 11.561], [4.518, 7.944, 11.142], [8.99, 7.494, 10.736], [4.812, 4.069, 14.164], [9.32, 8.074, 6.475], [2.61, 7.685, 8.56], [4.846, 8.746, 6.231], [6.202, 2.205, 7.491], [6.778, 5.261, 6.692], [8.508, 8.486, 11.902], [9.443, 6.507, 6.846], [7.302, 0.693, 9.477], [2.684, 1.653, 12.558], [1.699, 2.822, 7.682], [9.465, 6.393, 8.478], [7.808, 2.2, 5.44], [0.651, 0.994, 16.306], [6.061, 6.062, 10.472], [3.26, 8.761, 6.008], [0.416, 5.729, 10.449], [5.09, 1.649, 5.175], [9.194, 1.832, 6.216], [2.873, 1.882, 9.897], [2.831, 7.977, 11.473], [9.324, 9.931, 8.37], [8.405, 4.923, 10.468], [3.969, 6.852, 8.874], [2.619, 8.9, 7.486], [6.53, 4.688, 8.192], [2.426, 6.46, 11.923], [5.261, 3.328, 12.849], [3.077, 2.262, 8.318], [6.088, 8.315, 7.137], [6.265, 6.781, 6.647], [9.424, 6.124, 10.043], [1.731, 3.844, 11.565], [3.602, 1.123, 5.66], [1.696, 0.929, 15.104], [8.343, 5.433, 6.347], [1.749, 6.509, 7.848], [6.979, 8.96, 11.575], [8.266, 7.634, 13.278], [5.746, 3.326, 8.569], [8.825, 0.847, 9.041], [5.229, 7.284, 9.786], [5.972, 8.356, 8.77], [3.092, 10.142, 5.158], [4.138, 3.494, 8.418], [5.014, 2.599, 18.741], [0.742, 8.196, 21.566], [0.791, 9.947, 23.521], [9.99, 2.786, 19.197], [2.157, 9.945, 22.046], [9.592, 8.04, 17.756], [7.783, 1.279, 18.022], [7.406, 2.938, 22.064], [3.106, 9.767, 18.083], [5.995, 1.193, 21.576], [8.68, 3.111, 17.393], [1.783, 8.324, 17.875], [9.998, 4.69, 23.156], [4.824, 10.218, 19.157], [8.85, 9.943, 23.586], [10.924, 4.787, 19.409], [8.205, 6.218, 15.974], [8.517, 4.688, 21.778], [7.211, 2.956, 20.026], [7.406, 6.44, 22.064], [3.593, 9.943, 23.58], [8.852, 6.443, 23.586], [2.157, 2.944, 22.043], [6.992, 8.183, 17.787], [5.836, 8.348, 19.411], [7.041, 4.669, 17.84], [4.09, 4.595, 16.709], [7.409, 9.94, 22.06], [2.027, 9.99, 19.916], [7.231, 9.823, 19.851], [6.036, 2.939, 23.536], [5.99, 4.688, 21.578], [2.156, 6.445, 22.046], [3.272, 8.196, 21.762], [9.621, 4.843, 17.78], [8.52, 8.19, 21.772], [9.996, 8.192, 23.156], [6.002, 4.545, 19.52], [6.87, 6.466, 19.794], [5.992, 8.184, 21.577], [8.85, 2.938, 23.589], [9.998, 1.192, 23.155], [6.037, 6.437, 23.537], [0.472, 8.115, 19.398], [0.74, 4.694, 21.564], [6.303, 1.214, 19.42], [1.694, 4.758, 17.879], [9.7, 6.452, 19.671], [0.793, 2.945, 23.522], [3.337, 3.668, 18.3], [4.158, 5.111, 19.291], [4.739, 4.693, 23.158], [6.035, 9.941, 23.527], [8.531, 9.786, 17.674], [1.718, 6.49, 19.927], [3.274, 1.193, 21.76], [5.354, 9.383, 14.036], [4.739, 8.192, 23.158], [3.941, 10.041, 16.226], [9.959, 10.113, 19.252], [0.647, 1.216, 19.516], [3.27, 4.697, 21.762], [0.792, 6.443, 23.522], [5.597, 8.833, 16.061], [0.745, 1.198, 21.564], [4.74, 1.192, 23.156], [4.42, 8.038, 17.899], [2.044, 2.914, 19.872], [8.523, 1.191, 21.769], [8.355, 6.428, 17.988], [3.594, 2.944, 23.573], [3.593, 6.446, 23.577], [0.252, 5.345, 13.105], [3.408, 10.622, 13.964], [7.92, 1.198, 14.522], [1.291, 6.668, 15.487], [6.185, 0.479, 11.209], [7.227, 9.947, 16.058], [10.148, 1.593, 13.06], [1.64, 0.917, 17.68], [5.948, 7.603, 13.1], [5.529, 7.009, 15.195], [9.882, 6.672, 14.691], [5.488, 1.724, 13.028], [7.887, 1.095, 12.125], [6.101, 4.852, 15.745], [2.723, 6.463, 16.942], [7.641, 3.209, 15.726], [10.337, 2.423, 16.3], [9.949, 10.412, 16.357], [1.095, 3.079, 14.025]]}, "notes_on_the_results": {"known_limit": "Where our DFT code holds a lanthanide's 4f shell in the core, it uses pslibrary's PAW files with an added f projector. That projector was set by agreement with VASP, so a repeat in VASP isn't wholly independent. "}, "run_times": ["melt and quench of 2 cells with the learned potential PET-MAD, 64 runs (163 atoms): 3,008 to 5,317 s each on 4 vCPUs (AMD EPYC, Intel Xeon).", "r²SCAN relaxation in our DFT code, 128 runs (163 atoms): 132 to 800 s each on 16 vCPUs (AMD EPYC, Intel Xeon).", "HSE06 single point in our DFT code, 4 runs (163 atoms): 485 to 1,202 s each on 16 vCPUs (AMD EPYC, Intel Xeon)."]}